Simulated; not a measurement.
{"property": "binding of a point defect to a dislocation", "host": "InP", "host_structure": "zinc-blende", "dislocation": "perfect 60° dislocation", "burgers_vector": "1/2⟨110⟩, 4.18 Å long", "line": "⟨110⟩", "glide_plane": "{111}", "core": "In core", "form": "glide set, with a 5/7 ring and a single period (rings as seen along the line)", "defect": "interstitial Be", "series": ["Interstitials at the perfect 60° dislocation (In core) in InP, by defect", "Interstitial Be at the dislocations of InP, by dislocation"], "definition": "The defect's energy in the perfect crystal less that at its best place found at the core, each over the same cell without it, so that a positive value means attraction. The defect is defined by the atoms added and removed, and may take any shape. The main value has the Fermi level at the middle of each method's own gap, and on each side the charge that HSE06 makes stable there, among those found. The cores' own bands keep their filling.", "cell": "A periodic cell of 576 atoms, 16.7 Å long along the line, has two straight dislocations of opposite sign. Each lies 20 Å from the nearest other, and the cell was strained to cancel its mean stress, except along the line. They were begun undissociated, and the cell is too small for widely split partials. The two cores are chemically unlike, and can carry opposite charges, which shifts each one's electrostatic potential. One dislocation takes the defect.", "method": "Plane-wave PAW DFT in our DFT code, at 0 K, with no vibrations or spin–orbit coupling. Every run has a cutoff of 330 eV (the middle of its fade, and below the program's default for many elements) and Gaussian smearing of 0.01 eV. r²SCAN relaxed the structures, at its own lattice. The values in HSE06 and a dielectric-dependent r²SCAN hybrid (10.3% exact exchange, which is 1/ε∞ in r²SCAN) are single points on those. Each supercell's energy follows our DFT code's search for lower electronic states, magnetic ones included. The reference is a perfect supercell of 576 atoms with the same length along the line. Forces are under 0.02 eV/Å, at the k-point (¼, ¼, ¼). Charged cells have Kumagai and Oba's correction, with r²SCAN's static permittivity (a mean of 12.7), and the two cells are aligned by the potential at the atoms farthest from the cores. A charge counts only where our own test finds its carriers bound to the defect, and not spread through the cell or along a core. A carrier that only a hybrid's own relaxation would trap is missed.", "search": "At the core the learned potential PET-MAD made 96 relaxations, from unlike hollows and other places and from random leaps. At each charge of the main search another learned potential relaxed 76 starts. In 240 more in all, the interstitial had changed places with a near atom. DFT relaxed 41 structures: the lowest of those, and at other charges its own lowest and some with a bond opened, and some for their likeness to the crystal's best. The perfect crystal was searched likewise, with 6 in DFT.", "known_errors": "This kind of calculation missed its small check against measurements. In Si, r²SCAN binds neutral O 44% and neutral B 90% more strongly than measured, and neutral Au 53% more weakly, though measurements average over sites. A weaker check of sites, mostly against images of nitride alloys, passed with 9 of 10: in eight cases in GaN, AlN and diamond (four from one experiment) r²SCAN puts the solute on the observed side of the core, as its size alone would, and in GaN it picks the dislocation that gathers more Al, but not the one that gathers more Mg. Binding energies in other hosts, and the charge levels, are unchecked. In 15 repeats, a cell with 1.8 times the atoms changed r²SCAN's binding by 0.025 eV (3%) on average, and by up to 0.08 eV (20%) for a charged dopant in GaAs. In 5, a longer line changed it by 0.016 eV (1%) on average. In 29 random cases, two searches from different seeds, one twice as wide and neither with exchanges of atoms, gave main values within 0.05 eV in 25. For a vacancy and an interstitial in SiC they differed by 0.6 and 0.7 eV (19 and 66%). In 6 cases the energy at some charge differed by over 0.1 eV, so the other charges and the levels are less sure. On 67 bindings in 14 semiconductors, r²SCAN in VASP differed by 0.024 eV (2%) on average, and at most by 0.18 eV (43%), for Cu in InP. That leaves out five in which VASP ended in another spin state, and those in which it gave no value. In 58 tests of r²SCAN, PBEsol and RPBE on small cells, these settings gave forces within 0.5% of those at 600 eV with the default cores.", "charge": {"at_the_core": 0, "in_the_perfect_crystal": 2}, "binding_energy_eV": {"r²SCAN": 0.79, "HSE06": 0.59, "dielectric-dependent r²SCAN hybrid": 0.72}, "by_charge": {"+2": {"r²SCAN at the core": "3 P at 2.15–2.22 Å, 0.0 μB", "r²SCAN in the perfect crystal": "3 P at 2.22 Å, 0.0 μB"}, "+1": {"r²SCAN at the core": "3 P at 2.18–2.21 Å, 1.0 μB, and metastable, as freeing carriers to a band gains 0.21 eV", "r²SCAN in the perfect crystal": "3 P at 2.25 Å, 1.0 μB, and metastable, as freeing carriers to a band gains 0.12 eV"}, "0": {"r²SCAN at the core": "3 P at 2.13–2.17 Å, 0.0 μB", "r²SCAN in the perfect crystal": "leaves electrons in a band"}, "−1": {"r²SCAN at the core": "4 P at 2.19–2.24 Å, 1.0 μB, but not stable while the clean core is neutral, so the core itself may hold these carriers", "r²SCAN in the perfect crystal": "not calculated"}, "−2": {"r²SCAN at the core": "4 P at 2.18–2.20 Å, 0.0 μB, but not stable while the clean core is neutral, so the core itself may hold these carriers", "r²SCAN in the perfect crystal": "not calculated"}}, "charge_levels": {"about": "Transitions between the charges that count, in eV above the perfect crystal's valence edge, so with no shallow, hydrogen-like ones. HSE06 has only the charges that r²SCAN makes stable, or nearly so, in or near its gap, at the core or in the crystal. The core's are given only within the window in which the clean core stays neutral, as judged by the clean array's bands and by opening or forming a bond to trap two carriers, with like trials of one.", "r²SCAN": {"crystal's_gap": 1.03, "in_the_perfect_crystal": "none found", "window": [0.89], "at_the_core": {"+2/0": 0.26}, "binding_eV_with_the_Fermi_level_at_the_window's_ends": [1.54]}, "HSE06": {"crystal's_gap": 1.36, "in_the_perfect_crystal": "none found", "window": [0.24, 1.2], "at_the_core": {"+2/0": 0.53}, "binding_eV_with_the_Fermi_level_at_the_window's_ends": [1.64]}}, "by_place": {"about": "r²SCAN's binding at each unlike place that it relaxed, with the charge +2 there and in the perfect crystal. It leaves out 1 where the defect didn't hold that charge or the other dislocation changed, which may be lower.", "columns": ["x from the core's middle (Å)", "y", "the clean site's volume (% over the crystal's)", "nearest atoms", "binding (eV)"], "rows": [[4.2, 3.2, -4.0, "3 P at 2.15–2.22 Å"], [6.9, 2.1, -2.1, "3 P at 2.16–2.24 Å"], [3.9, -1.3, 4.0, "3 P at 2.17–2.20 Å"], [-4.0, -1.3, 2.1, "3 P at 2.16–2.21 Å"], [-2.3, -4.6, 6.4, "3 P at 2.14–2.26 Å"], [-0.6, 1.4, 2.3, "2 P + 1 In at 2.04–2.45 Å"], [-3.2, -4.6, 3.2, "3 P at 2.21–2.24 Å"], [0.8, -4.5, 8.8, "3 P at 2.14–2.27 Å"], [5.4, -4.7, 1.7, "3 P at 2.23–2.26 Å"]]}, "structures_in_r²SCAN": {"about": "Of the main states. Atoms are given in Å from the guest, with z along the line, and at the core y normal to {111}. The crystal's nearest neighbours are 2.56 Å apart. An interstitial's clean site is the six nearest atoms of the clean cell. A Löwdin charge depends on its basis, and suits only a comparison of the two places.", "clean_core": {"period_ang": 4.18, "in_8.35_ang_of_line": {"rings_of_3_4_5_or_7_atoms": {"5": 2, "7": 6}, "atoms_without_their_four_usual_neighbours": {"In bonded to 1 In and 2 P": 2, "In bonded to 1 In and 3 P": 2}}, "shortest_and_longest_bonds_ang": {"In–P": [2.48, 2.73], "In–In": [2.75, 2.75]}, "least_and_greatest_bond_angle_deg": [92, 144]}, "at_the_core": {"ang_from_the_core's_middle": 4.4, "side": "away from the extra half-plane (stretched)", "clean_site's_Voronoi_volume_percent_over_the_crystal's": 3.0, "electron's_potential_energy_at_the_clean_site_over_the_far_atoms'_eV": -0.2, "nearest_atoms": "3 P at 2.13–2.17 Å", "host_atoms_that_moved_over_0.3_bonds": 2, "Lowdin_charge_e": 1.36, "moment_added_to_the_cell_muB": 0.0, "atoms": ["Be 0.00 0.00 0.00", "P 0.30 -0.98 1.87", "P 0.23 -0.96 -1.93", "P -0.04 2.17 0.14", "In -2.82 1.49 -0.33", "In 2.78 -0.27 -2.09", "In 2.82 -0.27 2.10", "In -0.84 3.37 -2.00", "In 2.44 3.19 0.11", "P -3.89 -0.90 -0.47", "In 0.07 -3.57 1.92", "In -0.91 -0.15 4.00", "P 3.97 -1.14 -0.01", "In 0.06 -3.56 -2.14", "In -1.03 3.35 2.30", "In -0.91 -0.17 -4.14", "P 3.49 2.23 -1.98"]}, "in_the_perfect_crystal": {"nearest_atoms": "3 P at 2.22 Å", "host_atoms_that_moved_over_0.3_bonds": 0, "Lowdin_charge_e": 1.46, "moment_added_to_the_cell_muB": 0.0, "atoms": ["Be 0.00 0.00 0.00", "P 1.92 0.99 -0.51", "P -0.30 -2.14 -0.51", "P -1.41 0.99 1.40", "In 2.28 -1.61 -0.56", "In 0.98 2.07 1.70", "In -1.63 -1.61 1.70", "P -1.55 1.10 -2.69", "In 0.85 1.96 -2.70", "In -1.56 -1.46 -2.70", "In -2.77 1.96 -0.62", "P -0.30 -2.37 3.69", "P 2.13 1.07 3.69", "P 3.35 -2.37 1.59", "In 2.11 -1.49 3.65"]}}, "run_times": ["r²SCAN relaxation of the host alone in the dipole's cell, with a search for lower electronic states, in our DFT code (576 atoms): 53 s on one H200.", "a search of a defect's sites and shapes, with the learned potential PET-MAD, 2 runs (576 atoms): 192 to 407 s each on 16 vCPUs (Intel Xeon).", "r²SCAN relaxation of the defect in the dipole's cell, with a search for lower electronic states, in our DFT code, 41 runs (577 atoms): 52 to 346 s each on one H100.", "relaxations with a learned potential, and not DFT, 14 runs (577 atoms): 6 to 25 s each on one shared H100.", "r²SCAN relaxation of the host after the guest has left, in the dipole's cell, with a search for lower electronic states, in our DFT code, 9 runs (576 atoms): 55 to 96 s each on one H100.", "HSE06 single point of the defect in the dipole's cell, with a search for lower electronic states, in our DFT code, 4 runs (577 atoms): 122 to 128 s each on one H100.", "HSE06 single point of the host alone in the dipole's cell, with a search for lower electronic states, in our DFT code (576 atoms): 116 s on one H100.", "r²SCAN relaxation of carriers that the clean core traps, in the dipole's cell, with a search for lower electronic states, in our DFT code, 6 runs (576 atoms): 145 to 476 s each on one H100.", "HSE06 single point of carriers that the clean core traps, in the dipole's cell, with a search for lower electronic states, in our DFT code, 3 runs (576 atoms): 125 to 128 s each on one H100.", "dielectric-dependent r²SCAN hybrid single point of the defect in the dipole's cell, with a search for lower electronic states, in our DFT code (577 atoms): 161 s on one H100.", "dielectric-dependent r²SCAN hybrid single point of the host alone in the dipole's cell, with a search for lower electronic states, in our DFT code (576 atoms): 153 s on one H100.", "r²SCAN relaxation of the host alone in the perfect supercell, with a search for lower electronic states, in our DFT code (576 atoms): 46 s on one H100.", "r²SCAN relaxation of the defect in the perfect supercell, with a search for lower electronic states, in our DFT code, 6 runs (577 atoms): 51 to 409 s each on one H100.", "HSE06 single point of the defect in the perfect supercell, with a search for lower electronic states, in our DFT code, 2 runs (577 atoms): 123 to 148 s each on one H100.", "HSE06 single point of the host alone in the perfect supercell, with a search for lower electronic states, in our DFT code (576 atoms): 111 s on one H200.", "dielectric-dependent r²SCAN hybrid single point of the defect in the perfect supercell, with a search for lower electronic states, in our DFT code (577 atoms): 166 s on one H100.", "dielectric-dependent r²SCAN hybrid single point of the host alone in the perfect supercell, with a search for lower electronic states, in our DFT code (576 atoms): 148 s on one H200."]}